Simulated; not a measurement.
{"formula": "KCu3Te2", "space_group": "C2/m", "property": "point defect", "of": {"defect": "K vacancy"}, "method": {"name": "HSE06 supercell at one k-point, with the atoms held where r²SCAN left them after a search in PBEsol, and corrected for its size", "program": "VASP 6.6.1, with our DFT code for the band gap and the permittivities, and pydefect 0.10.1 for the correction", "known_error": "This sort of defect wasn't checked systematically, but donors' levels deeper than 0.1 eV were 0.3 eV from measured ones on average, and anion vacancies' 0.5 eV."}, "notes": ["A shallow level's depth isn't the hybrid's own, since the model takes its mass and permittivity from the study in r²SCAN.", "The remaining notes are on the crystal's structure and ground state.", "r²SCAN puts Cu's and Ag's filled d levels too high, so such a compound's gap is typically 0.6 to 1.1 eV too narrow, and can close."], "caution": "Some of these results are doubtful; see the notes after them.", "structure": {"cell": {"a": 16.455, "b": 4.233, "c": 8.694, "beta": 111.02}, "sites": [["K", "4i", 0.1312, 0, 0.0438], ["Cu", "4i", 0.0863, 0, 0.4147], ["Cu", "4i", 0.3004, 0, 0.5227], ["Cu", "4i", 0.4173, 0, 0.4094], ["Te", "4i", 0.2034, 0, 0.6993], ["Te", "4i", 0.4782, 0, 0.7513]], "relaxed_in": "r²SCAN", "starting_structure": "a measured one from the Crystallography Open Database"}, "values": {"host_band_gap_eV": 1.36, "stable_charges": [0, -1], "transition_levels": [{"charges": "0/-1", "above_valence_band_eV": 0.03, "below_conduction_band_eV": 1.33, "kind": "shallow acceptor"}]}, "ground_state": {"method": "r²SCAN", "program": "our DFT code", "energy_above_hull_meV_per_atom": 20, "magnetic_order": "none"}, "notes_on_the_results": {"notes": ["Charges from +1 to −1 were calculated, in a supercell of 48 atoms whose images lie 9.8 Å apart. There, at one mean-value k-point, away from Γ, VASP relaxed five defect structures with PBEsol, and then, with r²SCAN, the best at each charge that the defect held. A relaxation stops, often at its first step in the second functional, once it is predicted to gain under 4 meV more in the first or 8 meV in the second, and that gain is counted. One that runs out of steps may have up to 50 meV left. The size correction (after Kumagai and Oba) uses a static permittivity taken as 10 to 20 by axis. In our DFT code's perturbation theory with r²SCAN a polar vibration is too near zero in frequency to fix the permittivity, and that vibration is taken as real and very soft.", "VASP then ran HSE06 on two of the defect's structures and on the perfect cell, with the atoms held. Those are the states that were stable in r²SCAN or might become so, and the hybrid hasn't tested any other charge. The valence-band top is the perfect cell's highest level, moved by r²SCAN's step from its k-point to the true top, and the gap of 1.4 eV is HSE06's by our DFT code. These values leave out spin–orbit coupling, which narrows the ground state's gap by 0.06 eV.", "As the Fermi level rises through the gap, the defect's charge goes from 0 to −1. (0/−1) is shallow: no deeper state of its hole was found, and a hydrogen-like model with a calculated band mass of 0.4 free-electron masses binds it by roughly 0.031 eV. No positive state was found to be stable in the gap.", "Counting from the valence-band top, the study from r²SCAN's energies, in the same gap, has (0/−1) shallow, about 0.031 eV from the valence-band top by a hydrogen-like model.", "At a charge of −1, its 7 nearest Te (at first 3.54 to 3.63 Å away) move by under 0.05 Å on average, its 7 nearest Cu (at first 3.56 to 4.30 Å away) move about 0.05 Å outwards, and its 3 nearest K (at first 4.11 to 4.23 Å away) move about 0.15 Å inwards.", "In HSE06 some of the charge is in a band at a charge of 0, so that state is left out.", "These further numbers aren't settled. A state at a charge of 0 isn't counted, since some of the charge is in a band. If it is counted, then by HSE06's own states, at 0 and −1, (0/−1) lies 0.11 eV inside the valence band. The energy of so spread a hole depends on the cell. At its one k-point, the perfect crystal's highest filled level lies 0.32 eV below the valence-band top, and the hole gains up to 0.12 eV by exchange with itself."]}, "run_times": {"this_property": ["Our DFT code, r²SCAN single point (12 atoms, 36 k-points): 8 s on 4 vCPUs (Intel Xeon 6975P-C).", "Our DFT code, HSE06 single point with band energies (12 atoms, 60 k-points, bands at 3 k-points): 1.7 min on 16 vCPUs (AMD EPYC 9R45).", "Our DFT code, HSE06 single point (12 atoms, 60 k-points): 71 s on 16 vCPUs (AMD EPYC 9R45).", "Our DFT code, r²SCAN single point with band energies (12 atoms, 80 k-points, bands at 4 k-points): 5 s on 16 vCPUs (Intel Xeon).", "Our DFT code, r²SCAN DFPT Γ-point phonons, permittivity and Born charges with their ground state (12 atoms, 96 k-points, further k-points of its own for the field's response): 2.1 min on 16 vCPUs (Intel Xeon).", "pydefect, finite-size charge corrections, 5 runs: 2 to 3 s each on 4 vCPUs, summing to 13 s.", "Its runs, timed or not, include those on the perfect crystal, and the semilocal search for the defect's structures."]}}